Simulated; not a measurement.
{"formula": "Cs2PtSe2", "space_group": "Immm", "property": "effective masses", "method": {"name": "r²SCAN+rVV10 without spin–orbit coupling or phonons, as the bare bands' conductivity masses, averaged over each edge's carriers at 300 K", "program": "The DFT code and BoltzTraP2 26.3.1", "known_error": "In our tests against HSE06 with spin–orbit coupling, r²SCAN's mean masses were 8% off for the electrons of 12 semiconductors and 13% off for the holes of nine, which were mostly too light."}, "notes": ["A carrier's mass is the harmonic mean over directions.", "The distance to the next band is the least at one k-point, among the states within 0.1 eV of the edge.", "Coordinates of k are in the reciprocal axes of the conventional cell.", "The remaining notes are on the crystal's structure and ground state.", "The gap in r²SCAN+rVV10 is typically 20 to 30% too narrow, by our tests."], "caution": "The crystal's structure or ground state is in some doubt; see the notes after the results.", "values": {"electron_mass_mₑ": 1.1, "electron_masses_by_direction_mₑ": {"along a": 0.66, "along b": 1.0, "along c": 4.1}, "electron_density_of_states_mass_mₑ": 3.2, "effective_density_of_conduction_states_at_300_K_per_cm3": 1.4e+20, "conduction_bottom_at": "near k = (0.28, 0.56, 0)", "distance_to_the_next_conduction_band_eV": 1.42, "hole_mass_mₑ": 1.1, "hole_masses_by_direction_mₑ": {"along b": 0.92, "along a": 0.92, "along c": 1.7}, "hole_density_of_states_mass_mₑ": 1.1, "effective_density_of_valence_states_at_300_K_per_cm3": 2.8e+19, "valence_top_at": "Γ", "distance_to_the_next_valence_band_eV": 0.83}, "structure": {"cell": {"a": 3.823, "b": 7.754, "c": 10.629}, "sites": [["Cs", "4i", 0, 0, 0.3043], ["Pt", "2b", 0, 0.5, 0.5], ["Se", "4g", 0, 0.2074, 0]], "relaxed_in": "r²SCAN+rVV10", "starting_structure": "a calculated one, made by putting other elements into a structure from the Materials Project or the Crystallography Open Database and relaxing it with the learned potential PET-OMat"}, "ground_state": {"method": "r²SCAN+rVV10", "program": "dft", "energy_above_hull_meV_per_atom": 0, "magnetic_order": "none"}, "notes_on_the_results": {"notes": ["The remaining notes are on the crystal's structure and ground state.", "Learned potentials relaxed some other structures of this formula and put them higher, and DFT didn't calculate them, so one may still be lower."]}, "run_times": {"this_property": ["r²SCAN+rVV10 single point with band energies, 2 runs (5 atoms, 72 k-points): 4 s (bands at 1 k-point) and 11 s (bands at 77 k-points) on 4 vCPUs.", "r²SCAN+rVV10 single point with band energies, 4 runs (5 atoms, 72 k-points): from 6 s (bands at 264 k-points) to 8 s (bands at 290 k-points) on 16 vCPUs, summing to 26 s.", "BoltzTraP2, band interpolation and Boltzmann transport (5 atoms, 2 bands, 591 irreducible k-points): 8 s on 4 vCPUs (AMD EPYC).", "Together these used 8.5 vCPU-minutes."]}}